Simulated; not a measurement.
{"formula": "FrCe2CuSe4", "space_group": "Cmcm", "property": "orbital make-up of the electronic states", "method": {"name": "r²SCAN+rVV10, with Löwdin's projections of the states", "program": "our DFT code", "known_error": "In our tests on 61 crystals, our DFT code and VASP agreed within 0.05 eV on a centre and 1 point on a share nine times in ten, but another choice of orbitals often changes a share by 10 to 60% of itself, and typically moves a centre by 0.1 eV, or by 0.3 for an early metal's d and 0.7 for a metal's p."}, "notes": ["Our DFT code projects the states on free atoms' orbitals, made orthogonal by Löwdin's method, and our own script averages over energy, so counts and shares are approximate.", "A shell's centre is the mean energy of the middle 80% of its filled states, over all its element's atoms, and its marks are the means around their 10% and 90% points. Its count includes its share of the bonds, so a formally empty shell has one too.", "Energies are from the valence-band top, and states are counted down to −12 eV, or −17 for Ce 5d and Se 4p. A shell may have gaps between its marks, so its centre is a mean and needn't be a level. Weight in a distant band can pull a mark far out, and the centre too.", "The shares of the highest filled and the lowest empty state are means over any states that are degenerate with them. Those within 0.3 eV can differ, since a flatter band nearby can outweigh that state.", "The rest of the states lies in shells that aren't named, such as most elements' outer s, or in no orbital, as between the atoms. Most metals' empty p shells aren't projected on, so their neighbours' counts and shares take in part of that weight.", "The d shell of Ce is wide enough to take in part of the neighbours' states, so its weight in the filled states can be too high.", "These states are calculated without spin–orbit coupling, which would split Ce 4f and Se 4p.", "The remaining notes are on the crystal's structure and ground state.", "One compound that might be among its lowest competing phases, FrCe₂Cu₃Se₅ (structure by analogy, space group Cm, with 22 atoms in its primitive cell), went uncalculated, so the energy above the hull may be too low.", "Nearly all the compounds of Fr from which the hull is built are copies of like elements' compounds, so a missing competing phase is likelier than usual.", "r²SCAN leaves the 4f electron of trivalent Ce at the Fermi level, which can make an insulator a metal. A partly filled 4f shell has several states in r²SCAN, and a calculation can end in one that is up to 0.1 eV per atom above the lowest.", "Beside the open 4f shell of trivalent Ce, Eu or Yb, the gap in r²SCAN+rVV10 usually opens at the 4f levels, and was 4 to 8 times too narrow in our tests on five oxides.", "r²SCAN+rVV10 can choose the wrong magnetic order, or give one to a crystal that really has none."], "caution": "The crystal's structure or ground state is in some doubt; see the notes after the results.", "values": {"filled_shells": {"Ce 5d": {"electrons_per_atom": 1.8, "centre_eV": null, "lower_mark_eV": null, "upper_mark_eV": -1.8}, "Ce 4f": {"electrons_per_atom": 1.3, "centre_eV": -0.2, "lower_mark_eV": -2.0, "upper_mark_eV": 0.0}, "Cu 3d": {"electrons_per_atom": 9.8, "centre_eV": -2.16, "lower_mark_eV": -3.6, "upper_mark_eV": -1.1}, "Se 4p": {"electrons_per_atom": 4.7, "centre_eV": -2.96, "lower_mark_eV": -4.3, "upper_mark_eV": -1.4}}, "shares_within_0.3_eV_of_the_valence_band_top_percent": {"Ce 4f": 99}, "shares_within_0.3_eV_of_the_conduction_band_bottom_percent": {"Ce 5d": 51, "Ce 4f": 40, "Se 4p": 4, "Cu 3d": 1, "the rest": 5}, "shares_of_the_highest_filled_state_percent": {"Ce 4f": 99}, "shares_of_the_lowest_empty_state_percent": {"Ce 5d": 69, "Ce 4f": 14, "Se 4p": 6, "Cu 3d": 2, "the rest": 9}}, "structure": {"cell": {"a": 4.283, "b": 15.085, "c": 14.702}, "sites": [["Fr", "4c", 0, 0.1036, 0.25], ["Ce", "8f", 0, 0.3656, 0.0595], ["Cu", "4c", 0, 0.8323, 0.25], ["Se", "4a", 0, 0, 0], ["Se", "4c", 0, 0.4162, 0.25], ["Se", "8f", 0, 0.2581, 0.6106]], "relaxed_in": "r²SCAN+rVV10", "starting_structure": "a guess, made by putting other elements into another crystal's structure, with its cell estimated from like compounds, by learned potentials and a fit to DFT's volumes"}, "ground_state": {"method": "r²SCAN+rVV10", "program": "our DFT code", "energy_above_hull_meV_per_atom": 0, "magnetic_order": "antiferromagnetic", "kind_of_order_is_decided_in_this_method": false}, "notes_on_the_results": {"notes": ["Part of Ce 5d lies far down, among the s bands, which pull its lower mark down to −11.6 eV, and can pull its centre too, which comes out at −3.88 eV, so neither is given as a value.", "The remaining notes are on the crystal's structure and ground state.", "The magnetic order is undecided, since the states that were compared may fill their orbitals differently."]}, "run_times": {"this_property": ["Our DFT code, r²SCAN+rVV10 single point with density of states (16 atoms, 147 k-points, 784-point k-mesh for the density of states, spin-polarised): 12 min on 16 vCPUs (Intel Xeon)."]}}